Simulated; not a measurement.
{"formula": "CaNiO3", "space_group": "P6_3mc", "property": "band gap under pressure", "method": {"name": "r²SCAN+U (U = 2.4 eV on Ni), from cells of slightly less and more volume with the shape and atoms relaxed, at 0 K", "program": "dft", "known_error": "In our tests of r²SCAN on nine mostly stiff crystals without moments, the gap's dE/d ln V was on average 1.0 eV from the measured one and its dE/dP 7 meV per GPa, though a soft crystal's error per GPa can be many times that."}, "notes": ["The remaining notes are on the crystal's structure and ground state.", "In a compound of low-spin Fe, Co or Ni without moments, the gap in r²SCAN+U can be too wide as well as too narrow."], "caution": "Some of these results are doubtful; see the notes after them.", "structure": {"cell": {"a": 5.205, "c": 4.783}, "sites": [["Ca", "2b", "1/3", "2/3", 0], ["Ni", "2a", 0, 0, 0.1343], ["O", "6c", 0.1569, 0.8431, 0.3804]], "relaxed_in": "r²SCAN+U (U = 2.4 eV on Ni)", "starting_structure": "a calculated one from the Materials Project"}, "values": {"gap_slope_with_pressure_meV_per_GPa": -3.6, "gap_slope_with_log_volume_eV": 0.31, "least_direct_gap_slope_with_log_volume_eV": 0.06, "hydrostatic_bulk_modulus_GPa": 85.6}, "ground_state": {"method": "r²SCAN+U", "program": "dft", "energy_above_hull_meV_per_atom": 66, "band_gap_eV": 1.67, "magnetic_order": "none"}, "notes_on_the_results": {"notes": ["With 2% less and more volume (steps of 0.02 in ln V), and the shape and atoms relaxed, the pressure changes by +1.82 and −1.61 GPa, which is a bulk modulus of 85.6 GPa. Each 1% of volume changes a by 0.38% and c by 0.23%.", "The r²SCAN+U gap changes by −7 meV when squeezed and by +5 meV when stretched, so dE/d ln V is 0.31 eV and dE/dP is −3.6 meV per GPa.", "The least direct gap changes by −2 meV when squeezed and by +1 meV when stretched, so its dE/d ln V is 0.06 eV and its dE/dP is −0.7 meV per GPa.", "In this method a strain lowers the structure's energy, so it is mechanically unstable, and these results are for it with its symmetry kept.", "A slope of under 1 eV in the volume is within the method's error, so even its sign is unsure.", "The remaining notes are on the crystal's structure and ground state.", "The crystal's relaxation moved far from the starting structure.", "Another structure of this formula, one from our own calculations in space group P6_322, lies 55 meV per atom below the crystal."]}, "run_times": {"this_property": ["r²SCAN+U relaxation in a fixed cell, 5 runs (10 atoms, 392 k-points): from 12 s (2 steps) to 21 s (4 steps) on 4 vCPUs (AMD EPYC), summing to 85 s.", "r²SCAN+U single point with band energies, 3 runs (10 atoms, 392 k-points, bands at 30 k-points): 11 to 19 s each on 4 vCPUs (AMD EPYC), summing to 44 s.", "Together these used 8.6 vCPU-minutes."]}}